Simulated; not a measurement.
{"formula": "C2H12B2N2", "space_group": "P2_1/c", "property": "effective masses", "method": {"name": "r²SCAN+rVV10 without spin–orbit coupling or phonons, as the bare bands' conductivity masses, averaged over each edge's carriers at 300 K", "program": "The DFT code and BoltzTraP2 26.3.1", "known_error": "We have no test on crystals of molecules, whose masses depend strongly on the functional, and whose real carriers often hop as small polarons."}, "notes": ["A carrier's mass is the harmonic mean over directions.", "The distance to the next band is the least at one k-point, among the states within 0.1 eV of the edge.", "Coordinates of k are in the reciprocal axes of the conventional cell.", "The remaining notes are on the crystal's structure and ground state.", "In a crystal of molecules, the gap in r²SCAN+rVV10 was typically 35 to 45% narrower than by G₀W₀ in our tests."], "values": {"electron_mass_mₑ": 1.6, "electron_masses_by_direction_mₑ": {"at 16° from the normal to the ab plane": 1.1, "at 16° from a": 1.7, "along b": 2.8}, "electron_density_of_states_mass_mₑ": 4.6, "effective_density_of_conduction_states_at_300_K_per_cm3": 2.5e+20, "conduction_bottom_at": "near k = (0.22, 0, −0.43)", "distance_to_the_next_conduction_band_eV": 0.0, "hole_mass_mₑ": 2.9, "hole_masses_by_direction_mₑ": {"at 11° from a": 2.4, "along b": 3.2, "at 11° from the normal to the ab plane": 3.5}, "hole_density_of_states_mass_mₑ": 5.0, "effective_density_of_valence_states_at_300_K_per_cm3": 2.8e+20, "valence_top_at": "zone-boundary point k = (0.5, 0.5, −0.5)", "distance_to_the_next_valence_band_eV": 0.0}, "structure": {"cell": {"a": 4.498, "b": 6.703, "c": 9.601, "beta": 117.6}, "sites": [["C", "4e", 0.0547, 0.2176, 0.0474], ["H", "4e", 0.0354, 0.6413, 0.9289], ["H", "4e", 0.1766, 0.7282, 0.1934], ["H", "4e", 0.2111, 0.5187, 0.3422], ["H", "4e", 0.2697, 0.0836, 0.3033], ["H", "4e", 0.2995, 0.2472, 0.0529], ["H", "4e", 0.4117, 0.6494, 0.6346], ["B", "4e", 0.0679, 0.0458, 0.1676], ["N", "4e", 0.1723, 0.66, 0.6201]], "relaxed_in": "r²SCAN+rVV10", "starting_structure": "a measured one from the Crystallography Open Database"}, "ground_state": {"method": "r²SCAN+rVV10", "program": "dft", "energy_above_hull_meV_per_atom": 205, "magnetic_order": "none"}, "notes_on_the_results": {"notes": ["The conduction band comes within 0.02 eV of its bottom at a point near k = (0, 0.47, 0) too.", "Two bands meet at the valence top, to within 5 meV.", "The remaining notes are on the crystal's structure and ground state.", "Its volume ends 6% smaller than in the measured structure from which it began. The calculation leaves out thermal and zero-point expansion."]}, "run_times": {"this_property": ["r²SCAN+rVV10 single point with band energies, 7 runs (36 atoms, 40 k-points): from 5 s (bands at 2 k-points) to 14 s (bands at 292 k-points) on 16 vCPUs, summing to 72 s.", "BoltzTraP2, band interpolation and Boltzmann transport (36 atoms, 8 bands, 651 irreducible k-points): 28 s on 4 vCPUs (AMD EPYC).", "Together these used 21 vCPU-minutes."]}}